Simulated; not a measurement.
{"molecule": "GaCl(OEt)", "what": "The cross section and rate for the ionisation of chloro(ethoxo)gallium by electrons, with its polarisability, in the gas", "formula": "C2H5ClGaO", "ligands": {"OEt": "ethoxo"}, "about": "Each species is calculated as one molecule in vacuum, in its lowest form found. Molecules are chosen to fill series, and some have never been made.", "series": ["The ions of MCl(OEt), in the gas", "The ions of Ga(OEt)X, in the gas", "The ions of GaClX, in the gas", "The ions of GaClₙ(OEt), in the gas", "The ions of GaCl₂₋ₙ(OEt)ₙ, in the gas"], "method": {"structure": "The lowest form found of the neutral, a doublet, from starts that the learned potential OrbMol-v2 proposed. It was relaxed in ωB97X-D3(BJ), in PySCF.", "cross_section": "The binary-encounter-Bethe (BEB) model of Kim and Rudd (Phys. Rev. A 50, 3954), a formula with no fitted constant, on the binding and kinetic energies of Hartree–Fock orbitals from PySCF 2.15.1. Those are in def2-TZVP. The level with the largest share (98%) of the orbital that ωB97X-D3(BJ)'s ion lacks is moved to ωB97M-V's vertical ionisation energy, as is any that lies above that, and the others keep Hartree–Fock's energies, which are often too deep. The rates depend strongly on those levels, so they're rougher than the peak. It's the total over all the ions that a collision gives, but leaves out excitation followed by autoionisation. Orbitals of like energies are listed together. Atoms beyond Ne have that basis uncontracted, and SBKJC core potentials, after Huo and Kim (Chem. Phys. Lett. 319, 576). Ionisation from those cores is left out.", "on_G₀W₀'s_levels": "The same sum, on ωB97X-D3(BJ)'s orbitals in that basis, with their binding energies from PySCF's G₀W₀ (density-fitted, by analytic continuation), and with no level moved. Each estimates a band of the photoelectron spectrum, without spin–orbit coupling, though beyond about 20 eV a real band often breaks up into satellites. Levels that DFT puts deeper than 40 eV only keep DFT's energies, and are marked so. A level's make-up is Löwdin's, in the free atoms' orbitals. Each spin has levels of its own, which only roughly stand for the ion's multiplets.", "dipole_and_polarisability": "ωB97M-V without its VV10 term, in PySCF, with all electrons in x2c-TZVPPall and diffuse functions. The polarisability is the electronic part alone, from the dipole in small static fields."}, "checks_against_measurements": ["On 13 measured peak cross sections of main-group molecules (etchants, CO2 and halides of Si, Ga, Ge and Sn), BEB on Hartree–Fock's levels is off by a mean of 1.54 Å² (20.6%), and it misses the limits that were set beforehand (20% in values, 50% in their differences, and 85% of those with the right sign). Its mean signed error is -9.8%, and its largest is 3.71 Å². Its differences between related molecules are 38% off, and 10 of the 11 that are clearly not zero have the right sign. On those 13, BEB on G₀W₀'s levels is off by 22.7%, and misses the limits too. On 7 more (alcohols, oxides of nitrogen and C2H2), which are too few to judge, the two are off by 12.5% and 20.6%, or 16.1% and 19.5% with a rough value for SiMe4.", "The rates, and the cross sections away from the peak, aren't checked.", "On 240 measured photoelectron bands up to 20 eV, of 50 small closed-shell molecules with no metal (matched in order), G₀W₀ is off by a mean of 0.24 eV (1.6%) and at most 1.0 eV, which passes the limit of 3% that was set beforehand. On 58 measured first bands of closed shells, many with heavy atoms, G₀W₀ is off by a mean of 0.15 eV (1.3%) and at most 0.5 eV, which passes the limit of 3% that was set beforehand. Radicals' aren't checked.", "On 16 measured polarisabilities (of hydrides, halides, three metallocenes and OsO4), ωB97M-V is off by a mean of 0.31 Å³ (3.6%), which passes the limit of 6% that was set beforehand, as do its trends. It had no case like this one, so this counts as unchecked."], "vertical_ionisation_energy_eV": {"ωB97M-V": 8.71, "PBE0-D3(BJ)": 8.64, "r²SCAN-D4": 8.63, "B2GP-PLYP-D3(BJ)": 8.59, "CCSD(T)": 8.62}, "Hartree–Fock_orbitals_[binding_eV,kinetic_eV,electrons]": [[9.5, 30.6, 1, "moved to the ionisation energy"], [11.9, 48.7, 3], [12.4, 24.5, 2], [12.5, 27.2, 2], [12.8, 41.2, 1], [13.8, 33.7, 1], [14.4, 34.4, 2], [14.7, 34.9, 1], [14.8, 31.3, 1], [15.1, 32.3, 1], [16.2, 38.6, 2], [17.2, 37.2, 2], [17.9, 32.0, 1], [18.3, 36.1, 1], [22.8, 40.8, 2], [27.5, 43.2, 2], [28.8, 29.6, 2], [32.9, 343.3, 10], [36.3, 91.8, 2], [124.2, 166.7, 6], [180.1, 88.6, 2], [306.2, 436.0, 4], [559.0, 794.5, 2]], "BEB_cross_section_Å²": {"10 eV": 0.123, "12 eV": 0.318, "15 eV": 1.47, "20 eV": 4.17, "30 eV": 8.12, "50 eV": 11.6, "70 eV": 12.4, "100 eV": 12.3, "200 eV": 10.0, "500 eV": 6.12, "1000 eV": 3.81}, "its_peak": {"eV": 78, "Å²": 12.5}, "BEB_rate_coefficient_for_Maxwellian_electrons_m³_per_s": {"kT = 2 eV": {"value": 2.6e-16, "with_the_methods'_highest_and_lowest_ionisation_energies": [2.6e-16, 2.7e-16]}, "kT = 3 eV": {"value": 2.2e-15, "with_the_methods'_highest_and_lowest_ionisation_energies": [2.2e-15, 2.2e-15]}, "kT = 5 eV": {"value": 1.5e-14, "with_the_methods'_highest_and_lowest_ionisation_energies": [1.5e-14, 1.5e-14]}, "kT = 10 eV": {"value": 8.1e-14, "with_the_methods'_highest_and_lowest_ionisation_energies": [8.1e-14, 8.2e-14]}}, "on_G₀W₀'s_levels": {"G₀W₀_levels_[binding_eV,kinetic_eV,electrons,make-up]": [[8.8, 36.3, 1, "37% Ga 4s, 20% Ga 4p"], [10.7, 55.6, 2, "64% O 2p"], [11.0, 48.5, 1, "49% O 2p"], [11.7, 25.3, 2, "90% Cl 3p"], [11.7, 32.6, 1, "66% Cl 3p"], [11.8, 27.0, 1, "79% Cl 3p"], [11.8, 36.2, 1, "42% Cl 3p, 20% O 2p"], [13.1, 38.4, 1, "41% Cl 3p"], [13.6, 33.3, 1, "45% C 2p, 35% H 1s"], [13.6, 36.4, 2, "38% C 2p, 27% H 1s"], [14.0, 33.0, 2, "40% C 2p, 20% Cl 3p"], [15.0, 36.2, 2, "48% C 2p, 20% O 2p"], [16.0, 36.1, 2, "46% C 2p, 24% O 2p"], [16.7, 35.7, 2, "41% C 2p, 26% O 2p"], [20.6, 45.1, 2, "30% C 2s, 30% H 1s"], [24.2, 60.9, 2, "46% C 2s, 25% H 1s"], [24.5, 108.0, 1, "61% Cl 3s, 25% Ga 3d"], [24.7, 122.5, 1, "58% Cl 3s, 29% Ga 3d"], [27.0, 248.7, 2, "71% Ga 3d, 24% Cl 3s"], [27.0, 345.8, 8, "97% Ga 3d"], [30.7, 76.8, 2, "62% O 2s"], [106.0, 165.6, 6, "100% Ga 3p", "DFT's"], [156.8, 87.9, 2, "100% Ga 3s", "DFT's"], [280.3, 435.5, 4, "99% C 1s", "DFT's"], [522.9, 793.9, 2, "100% O 1s", "DFT's"]], "BEB_cross_section_Å²": {"10 eV": 0.102, "12 eV": 0.476, "15 eV": 2.02, "20 eV": 5.12, "30 eV": 9.44, "50 eV": 13.1, "70 eV": 13.9, "100 eV": 13.6, "200 eV": 11.1, "500 eV": 6.81, "1000 eV": 4.24}, "its_peak": {"eV": 76, "Å²": 13.9}, "BEB_rate_coefficient_for_Maxwellian_electrons_m³_per_s": {"kT = 2 eV": 3.3e-16, "kT = 3 eV": 2.8e-15, "kT = 5 eV": 1.8e-14, "kT = 10 eV": 9.5e-14}, "agreement": "Its first level, at 8.79 eV, is 1% above ωB97M-V's vertical ionisation energy. Its peak is 11% above that on Hartree–Fock's levels, and its rate at kT = 3 eV is 27% above theirs."}, "in_ωB97M-V": {"dipole_moment_D": 3.18, "mean_polarisability_Å³": 11.6}, "atoms_in_ωB97X-D3(BJ)_Å": "Ga 0.000 0.000 0.000; Cl -0.315 0.037 2.136; C -1.009 1.515 -2.887; C 0.277 1.850 -2.150; O 0.169 1.615 -0.756; H -0.926 1.774 -3.946; H -1.847 2.068 -2.457; H -1.228 0.445 -2.817; H 1.116 1.286 -2.577; H 0.510 2.914 -2.266", "run_times": ["ωB97X-D3(BJ) relaxations of a neutral species, with its vibrations, and its single points in four functionals and with spin–orbit coupling, and its ions at that structure, its Hartree–Fock orbitals and its dipole in small fields, in PySCF (10 atoms): 1,116 s on 4 vCPUs (Intel Xeon).", "ωB97X-D3(BJ) single points of a neutral and its cation, with the neutral's Hartree–Fock orbitals and G0W0 levels, in PySCF (10 atoms): 146 s on 4 vCPUs (AMD EPYC)."]}